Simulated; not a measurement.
{"formula": "C6H4Cl2CoN2", "space_group": "Pnma", "property": "magnetic ground state among collinear orders", "method": {"name": "r²SCAN+rVV10", "program": "dft", "known_error": "On insulators without a U in our tests, it told rightly whether a magnet has a net moment or is an antiferromagnet in 124 of 135, missed measured ordered moments by 0.4 μB on average, and gave an order to 9 of 22 that really have none. Its competing phases and elements may have used any of our builds. Put on one zero, their energies agreed within 0.13 meV per atom in nine of ten, but about one magnetic run in fifty ended in another state."}, "notes": ["The moments are spins alone, and a site's is that within a sphere whose radius is about 0.4 of its atom's shortest bond.", "A label such as N2 counts that element's sites, in the structure's order.", "Without a U, the gap in r²SCAN+rVV10 of a compound with moments on an open d shell can be several times too narrow."], "caution": "Some of these results are doubtful; see the notes after them.", "structure": {"cell": {"a": 16.088, "b": 3.535, "c": 14.158}, "sites": [["Co", "4c", 0.0218, 0.25, 0.1115], ["C", "4c", 0.1145, 0.25, 0.2921], ["C", "4c", 0.167, 0.25, 0.4537], ["C", "4c", 0.1816, 0.25, 0.3545], ["C", "4c", 0.2035, 0.25, 0.1643], ["C", "4c", 0.2626, 0.25, 0.3186], ["C", "4c", 0.2731, 0.25, 0.2217], ["N", "4c", 0.1558, 0.25, 0.5343], ["N", "4c", 0.1257, 0.25, 0.1986], ["H", "4c", 0.0509, 0.25, 0.3174], ["H", "4c", 0.2094, 0.25, 0.0882], ["H", "4c", 0.3154, 0.25, 0.3659], ["H", "4c", 0.3342, 0.25, 0.1902], ["Cl", "4c", 0.0468, 0.25, 0.8065], ["Cl", "4c", 0.4121, 0.25, 0.5135]], "relaxed_in": "r²SCAN+rVV10", "starting_structure": "a measured one from the Crystallography Open Database"}, "values": {"magnetic_order": "ferromagnetic", "kind_of_order_is_decided_in_this_method": false, "net_moment_μB_per_formula_unit": 3.0, "magnetisation_T": 0.17, "site_moments_μB": {"Co": 2.51, "N2": 0.04, "Cl1": 0.11, "Cl2": 0.12}, "list_of_orders": [{"order": "spins opposed in none of the Co–Co pairs at 3.54 Å, none at 3.69 Å and all at 8.95 Å", "energy_meV_per_magnetic_atom": -0.1}, {"order": "spins opposed in none of the Co–Co pairs at 3.54 Å, none at 3.69 Å and half at 8.95 Å", "energy_meV_per_magnetic_atom": 0.0}, {"order": "parallel spins", "energy_meV_per_magnetic_atom": 0}, {"order": "spins opposed in none of the Co–Co pairs at 3.54 Å, half at 3.69 Å and half at 8.95 Å", "energy_meV_per_magnetic_atom": 0.5}, {"order": "spins opposed in all of the Co–Co pairs at 3.54 Å, half at 3.69 Å and none at 8.95 Å", "energy_meV_per_magnetic_atom": 7.8}]}, "ground_state": {"method": "r²SCAN+rVV10", "program": "dft", "energy_above_hull_meV_per_atom": 253}, "notes_on_the_results": {"notes": ["By their coarse meshes of k-points, the list's energies can be several meV off.", "In a separate calculation of its elastic constants at 0 K, a strain lowered the structure's energy, so it came out mechanically unstable. These values are for it undistorted.", "The crystal's relaxation moved far from the starting structure.", "The magnetic order is undecided, since the lowest states are too close to rank with confidence. One of them has opposed spins and no net moment, and the values are for another.", "No state is clearly lower than this one, of those found from 12 collinear starts. The list's distances and energies, per Co, are from rougher runs with fewer k-points, on the structure relaxed from parallel spins. With the full k-points, and relaxed only where that promised a gain, the best other state lies 0.1 meV per Co lower. That is so slight that parallel spins are shown by convention. In the rougher runs, an opposed order at +1.0 meV per Co has a gap in r²SCAN+rVV10 that is 0.06 eV wider than parallel spins'. The list leaves out further states, from +1.0 up."]}}